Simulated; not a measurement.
{"formula": "CrPd5Ag2", "space_group": "I4/mmm", "property": "altermagnetism and spin splitting", "method": {"name": "r²SCAN", "program": "dft", "known_error": "Its classing of a given order agreed with a second analysis for all 137 antiferromagnets in our tests, so it is as sure as the calculated order and structure."}, "notes": ["In the calculated order, spins are opposed in all of the Cr–Cr pairs at 3.94 Å and in none at 5.57 Å. The real crystal's pattern can be another.", "The remaining notes are on the crystal's structure and ground state.", "r²SCAN puts the magnetic metals Cr, Fe and Co too low in energy beside many of their compounds, so one that has been made can seem unstable, most of all where that element is among its competing phases.", "r²SCAN can give a metal moments that are too large, or that the real one lacks, and can choose the wrong order."], "structure": {"cell": {"a": 3.942, "c": 15.829}, "sites": [["Cr", "2a", 0, 0, 0], ["Pd", "2b", 0, 0, 0.5], ["Pd", "8g", 0, 0.5, 0.1198], ["Ag", "4e", 0, 0, 0.2503]], "relaxed_in": "r²SCAN", "starting_structure": "a calculated one from the Alexandria database"}, "values": {"is_altermagnet": false, "largest_spin_moment_within_a_sphere_μB": 3.34}, "ground_state": {"method": "r²SCAN", "program": "dft", "energy_above_hull_meV_per_atom": 11, "magnetic_order": "antiferromagnetic"}, "notes_on_the_results": {"notes": ["It isn't an altermagnet, since a translation takes one spin's atoms to the other's, which makes the two spins' bands the same at every k-point. None of the orders that were searched is one."]}}